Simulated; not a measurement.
{"material": "P4₂/mnm TaO₂(100) on I4/mcm TiSb₂(110)", "family": "joints between two conductors", "design": {"substrate": "TiSb2", "film": "TaO2", "fit": 1}, "method": "One abrupt interface between two stoichiometric slabs in vacuum, at 0 K, with the film strained to the substrate. Indices are on the axes of each space group's standard setting. Each crystal was relaxed beforehand in r²SCAN+rVV10 in VASP. The learned potential PET-MAD ranked its faces and endings, and with D3 chose the arrangement, and but for magnetic metals and some other magnets set the film's thinning and inner displacements and each slab's far face, which DFT holds as they are. r²SCAN+rVV10 in our DFT code (PAW, 480 eV, dipole correction) relaxed up to 6 Å on each side of the interface, and the same atoms of each slab alone, for up to three pairs of endings. The values are those of the pair with the highest work of separation less the cost of its two cuts, which is the potential's less what the bare slabs gain in DFT. That pair's bare film is then compared, by its shape, with a table, made once beforehand, of the substrates that this library's calculations relaxed for the same cut of its face. Here the most like of them lies clearly above the lowest in a cell that tiles this one, of those with no more paired anions. So the film is also started from that lowest slab, strained to fit, and relaxed and run in the same way as the search's. It ends 0.06 J/m² lower, so the work of separation, the film's bare levels and the contact potential are that film's.", "check_against_measurements": {"summary": "The works were compared with published values for 30 pairs. The 6 pairs of solid elements, whose values rest on estimated surface energies, were 0.27 J/m² off (root mean square), but the 24 of a metal on a carbide, nitride or boride, mostly measured as liquid drops and then raised by 28% (the median by which the solid metals' calculated surface energies exceed their liquids' measured surface tensions), were 1.3 J/m² too high on average, and their differences hardly beat predicting none (1.15 against 1.26 J/m²). The work functions of 41 faces, nearly all of elements, were 0.31 eV off, and 0.11 eV too low on average. Works between other compounds, and the distance, are unchecked. About a fifth of the library was added after this comparison: most of its magnets, ordered alloys and semimetals, every crystal of over 24 atoms, and those with Pr, Nd or a noble gas.", "properties": {"work of separation": {"bar": "missed, with an error in a change of 1.18 J/m², against a bar of 0.45 and 1.44 for predicting no change", "least_change_taken_as_resolved": "1.45 J/m²"}, "contact potential": {"bar": "missed, with an error in a change of 0.41 eV, against a bar of 0.30 and 0.82 for predicting no change", "least_change_taken_as_resolved": "0.45 eV"}}}, "warnings": ["Nothing tests how far the two crystals would react in time, or whether this interface could be grown. Other faces, endings or oxygen contents can give very different values."], "caution": "Some of these results are doubtful; see the notes after them.", "substrate": {"formula": "TiSb2", "space_group": "I4/mcm", "lattice_lengths_A": [6.677, 6.677, 5.785], "face": "(110)", "cells_in_the_ending": 1, "outer_planes_before_relaxing": "Sb, Ti₂ at 0.9 Å, Sb at 1.9 Å", "on_the_relaxed_bare_face": "each element's outermost atom lies at a depth of 0.0 Å for Sb and 1.1 Å for Ti", "bare_work_function_eV": 4.74}, "film": {"formula": "TaO2", "space_group": "P4_2/mnm", "lattice_lengths_A": [4.948, 4.948, 2.853], "face": "(100)", "cells_in_the_ending": 1, "outer_planes_before_relaxing": "O, Ta at 1.1 Å, O at 2.1 Å, O at 2.5 Å", "on_the_relaxed_bare_face": "each element's outermost atom lies at a depth of 0.0 Å for O and 1.1 Å for Ta", "note": "The lattice lengths are the unstrained crystal's, and the bare levels the strained film's.", "bare_work_function_eV": 4.66}, "fit": "2 cells of TaO₂(100) on 1 of TiSb₂(110), with [01-1] along [1-1-1], in 27.3 Å² and 48 atoms; the film is strained by +1.3% and −4.5% in the plane and +1.7% along its normal", "values": {"work_of_separation_J_per_m2": 2.26, "shortest_distance_across_A": 2.12, "contact_potential_eV": -0.08}, "standard_errors": {}, "definitions": {"work_of_separation_J_per_m2": "The energy to part the interface into two relaxed slabs, with the film still strained.", "shortest_distance_across_A": "The shortest distance between an atom of the substrate and one of the film.", "contact_potential_eV": "The film's work function less the substrate's, on the bare faces that join."}, "search": ["the learned potential PET-MAD, with D3's dispersion, relaxed 32 placings of 2 pairs of endings, and has a work of separation of 2.05 J/m² for this one, against its own bare slabs", "TiSb₂ ends, before relaxing and in one cell of its face, in Sb, Ti₂ at 0.9 Å, Sb at 1.9 Å", "TaO₂ ends, before relaxing and in one cell of its face, in O, Ta at 1.1 Å, O at 2.1 Å, O at 2.5 Å"], "other_endings": [], "bonding": "shortest distance across 2.12 Å (O–Ti, the film's atom first); contacts within 1.17 times their covalent radii and 0.7 Å of both atoms' shortest: O–Ti 14.6 per nm² at 2.12–2.26 Å, Ta–Sb 14.6 per nm² at 3.21–3.32 Å", "structure": {"cell_A": [[5.537, 0.0, 0.0], [-2.516, 4.933, 0.0], [0.0, 0.0, 40.32]], "symbols": "Sb Sb Sb Ti Ti Sb Sb Sb Sb Ti Ti Sb Sb Sb Sb Ti Ti Sb O Ta O O Ta O O Ta O O Ta O O Ta O O Ta O O Ta O O Ta O O Ta O O Ta O", "substrate_atoms": 18, "positions_from_the_learned_potential_A": [[2.22, 2.03, 7.29], [4.81, 0.45, 7.29], [-0.49, 3.71, 8.58], [2.27, 3.7, 9.66], [0.75, 1.23, 9.66], [3.52, 1.23, 10.51], [-1.73, 4.45, 11.99], [0.72, 2.95, 11.99], [3.52, 1.23, 13.43], [0.76, 1.23, 14.35], [2.27, 3.7, 14.35], [-0.5, 3.7, 15.23], [2.32, 2.02, 16.74], [4.72, 0.46, 16.74], [-0.51, 3.69, 18.02], [2.24, 3.7, 19.21], [0.75, 1.25, 19.06], [3.5, 1.23, 20.23], [-1.64, 4.62, 33.03], [-0.65, 3.56, 31.74], [1.14, 2.93, 31.01], [3.78, 2.85, 30.37], [2.1, 3.54, 29.32], [1.69, 1.75, 28.34], [3.24, 4.23, 27.88], [-0.68, 3.52, 26.82], [0.91, 2.8, 25.75], [3.62, 2.79, 25.43], [2.09, 3.59, 24.3], [1.87, 1.82, 23.22], [3.32, 4.28, 22.92], [-0.7, 3.49, 21.76], [0.95, 2.8, 20.63], [-0.38, 2.15, 33.03], [0.61, 1.09, 31.74], [2.4, 0.47, 31.01], [5.04, 0.38, 30.37], [3.36, 1.07, 29.32], [0.43, 4.22, 28.34], [4.49, 1.77, 27.88], [0.58, 1.06, 26.82], [2.18, 0.34, 25.76], [4.94, 0.31, 25.45], [3.38, 1.0, 24.32], [0.52, 4.25, 23.17], [-0.85, 1.9, 23.11], [0.57, 1.15, 21.86], [-1.88, 4.6, 20.46]], "relaxed_positions_A": [[2.22, 2.03, 7.29], [4.81, 0.45, 7.29], [-0.49, 3.71, 8.58], [2.27, 3.7, 9.66], [0.75, 1.23, 9.66], [3.52, 1.23, 10.51], [-1.73, 4.45, 11.99], [0.72, 2.95, 11.99], [3.52, 1.23, 13.43], [0.76, 1.23, 14.35], [2.27, 3.7, 14.35], [-0.5, 3.7, 15.22], [2.32, 2.02, 16.74], [4.73, 0.46, 16.76], [-0.5, 3.71, 18.04], [2.26, 3.7, 19.18], [0.77, 1.25, 19.01], [3.48, 1.22, 20.24], [-1.5, 4.68, 33.07], [-0.51, 3.62, 31.77], [1.27, 2.99, 31.05], [3.91, 2.91, 30.41], [2.24, 3.6, 29.35], [1.82, 1.81, 28.38], [3.37, 4.29, 27.92], [-0.54, 3.58, 26.86], [1.05, 2.84, 25.77], [3.79, 2.89, 25.46], [2.2, 3.64, 24.36], [1.98, 1.85, 23.25], [3.4, 4.29, 22.94], [-0.57, 3.64, 21.78], [0.95, 2.81, 20.64], [-0.25, 2.21, 33.07], [0.74, 1.15, 31.77], [2.53, 0.53, 31.05], [5.17, 0.44, 30.41], [3.49, 1.13, 29.35], [0.56, 4.28, 28.38], [4.63, 1.83, 27.92], [0.71, 1.12, 26.86], [2.38, 0.44, 25.84], [5.12, 0.37, 25.46], [3.53, 1.09, 24.34], [0.63, 4.33, 23.2], [-0.71, 1.98, 23.1], [0.72, 1.14, 21.9], [-1.89, 4.62, 20.48]], "largest_force_eV_per_A": 0.047}, "notes_on_the_results": {"warnings": ["The joined cell has rearranged, moving an atom of O in TaO₂ by 1.8 Å, and another search could end elsewhere.", "The joined cell is the search's own, and wasn't started again from the lower bare film, so it may not be the lowest. A lower one would have a higher work, and could have another line-up and dipole.", "The comparison with measurements had each search's own bare slabs and joined cell, so it doesn't test a work that is found this way."]}, "run_times": ["structure search with the learned potential PET-MAD and D3 (48 atoms): 126 s on 16 vCPUs (AMD EPYC).", "r²SCAN+rVV10 relaxation of a slab in our DFT code, 3 runs (18 to 48 atoms): 24 to 120 s each on 16 vCPUs (AMD EPYC, Intel Xeon).", "r²SCAN+rVV10 single point of a slab in our DFT code, 3 runs (18 to 48 atoms): 20 to 86 s each on 16 vCPUs (AMD EPYC).", "r²SCAN+rVV10 relaxation of the film that starts from the table's slab in our DFT code (30 atoms): 90 s on 16 vCPUs (Intel Xeon).", "r²SCAN+rVV10 single point of the film that starts from the table's slab in our DFT code (30 atoms): 71 s on 16 vCPUs (Intel Xeon)."]}